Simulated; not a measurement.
{"formula": "Rb2KTlBr6", "space_group": "P2_1/c", "property": "electric field gradients and quadrupole couplings", "method": {"name": "r²SCAN+rVV10", "program": "dft", "known_error": "In our tests on 74 crystals, 83 quadrupole couplings of various elements lay typically 10% from the measured ones, and within 25% four times in five, though small ones can be far off."}, "notes": ["The gradients are for atoms at rest. Vzz is the tensor's principal value of largest size. A coupling is the size of eQVzz/h, for the isotope's tabulated quadrupole moment Q (Stone, IAEA, INDC(NDS)-0833, 2021). A site's number counts its element's sites in the structure's order.", "Spin–orbit coupling is left out, which can move the gradients at and beside Tl. In our tests it moved some heavy elements' by next to nothing, and Bi's in Bi₂Se₃ by over half.", "We haven't compared a gradient at Tl with measurement, so the known error doesn't cover it.", "The remaining notes are on the crystal's structure and ground state.", "The gap of a halide in r²SCAN+rVV10 is typically 25 to 35% too narrow, by our tests."], "structure": {"cell": {"a": 7.6, "b": 8.391, "c": 13.571, "beta": 123.8}, "sites": [["Rb", "4e", 0.2172, 0.091, 0.7544], ["K", "2a", 0, 0, 0], ["Tl", "2d", 0.5, 0, 0.5], ["Br", "4e", 0.1473, 0.168, 0.4507], ["Br", "4e", 0.2844, 0.7116, 0.4471], ["Br", "4e", 0.3749, 0.0254, 0.268]], "relaxed_in": "r²SCAN+rVV10", "starting_structure": "a calculated one from the Alexandria database"}, "values": {"sites": {"Rb": {"Vzz_1e21_V_per_m2": -1.77, "asymmetry": 0.37, "isotope": "87Rb", "quadrupole_coupling_size_MHz": 5.71, "highest_NQR_line_MHz": 2.92}, "K": {"Vzz_1e21_V_per_m2": 0.57, "asymmetry": 0.44, "isotope": "39K", "quadrupole_coupling_size_MHz": 0.825, "highest_NQR_line_MHz": 0.426}, "Tl": {"Vzz_1e21_V_per_m2": 3.61, "asymmetry": 0.3}, "Br1": {"Vzz_1e21_V_per_m2": 28.7, "asymmetry": 0.03, "Vzz_axis": "towards a neighbouring Tl", "isotope": "79Br", "quadrupole_coupling_size_MHz": 214, "highest_NQR_line_MHz": 107}, "Br2": {"Vzz_1e21_V_per_m2": 27.3, "asymmetry": 0.12, "Vzz_axis": "towards a neighbouring Tl", "isotope": "79Br", "quadrupole_coupling_size_MHz": 204, "highest_NQR_line_MHz": 102}, "Br3": {"Vzz_1e21_V_per_m2": 29.4, "asymmetry": 0.11, "Vzz_axis": "towards a neighbouring Tl", "isotope": "79Br", "quadrupole_coupling_size_MHz": 219, "highest_NQR_line_MHz": 110}}}, "ground_state": {"method": "r²SCAN+rVV10", "program": "dft", "energy_above_hull_meV_per_atom": 14, "magnetic_order": "none"}, "notes_on_the_results": {"notes": ["By Löwdin's projections, Br1's p orbital along the axis of Vzz holds 1.65 electrons, and the two across it 1.94 each on average; Br2's p orbital along the axis of Vzz holds 1.67 electrons, and the two across it 1.94 each on average; Br3's p orbital along the axis of Vzz holds 1.65 electrons, and the two across it 1.94 each on average. These counts move charge from anions to cations, so they compare only between sites with like neighbours, and to about 0.03 electron. In our tests such counts followed large changes of a gradient, but not always those of about 10%."]}, "run_times": {"this_property": ["r²SCAN+rVV10 single point with electric field gradients (20 atoms, 60 k-points): 16 s on 16 vCPUs (Intel Xeon).", "r²SCAN+rVV10 single point (20 atoms, 60 k-points): 27 s on 16 vCPUs (Intel Xeon).", "Together these used 11 vCPU-minutes."]}}